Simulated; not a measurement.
{"formula": "SrFe6Ge6", "space_group": "P6/mmm", "property": "magnetic moments under pressure", "method": {"name": "r²SCAN, from cells of slightly less and more volume with the shape and atoms relaxed, at 0 K", "program": "dft", "known_error": "In our tests of r²SCAN on three strongly magnetic metals, the net moment's fall with pressure was within 12% of the measured one in two of them, but three times too small in YFe₂, and in 29 crystals whose d ln m/d ln V was 1 or more, another meta-GGA found no magnetic order in half, and typically differed by a factor of two in the rest."}, "notes": ["The remaining notes are on the crystal's structure and ground state.", "r²SCAN puts the magnetic metals Cr, Fe and Co too low in energy beside many of their compounds, so one that has been made can seem unstable, most of all where that element is among its competing phases.", "r²SCAN can give a metal moments that are too large, or that the real one lacks, and can choose the wrong order."], "values": {"log_moment_slope_with_log_volume": 0.83, "hydrostatic_bulk_modulus_GPa": 112}, "structure": {"cell": {"a": 5.181, "c": 8.24}, "sites": [["Sr", "1a", 0, 0, 0], ["Fe", "6i", 0.5, 0, 0.253], ["Ge", "2c", "1/3", "2/3", 0], ["Ge", "2d", "1/3", "2/3", 0.5], ["Ge", "2e", 0, 0, 0.3501]], "relaxed_in": "r²SCAN", "starting_structure": "a guess, made by putting other elements into another crystal's structure, and relaxing or resizing it with learned potentials"}, "ground_state": {"method": "r²SCAN", "program": "dft", "energy_above_hull_meV_per_atom": 102, "magnetic_order": "antiferromagnetic"}, "notes_on_the_results": {"notes": ["With 2% less and more volume (steps of 0.02 in ln V), and the shape and atoms relaxed, in the same magnetic order, the pressure changes by +2.34 and −2.12 GPa, which is a bulk modulus of 112 GPa. Each 1% of volume changes a by 0.37% and c by 0.26%.", "The integral of the spin density's size, which is 1.33 μB per atom, changes by −1.68% when squeezed and by +1.63% when stretched, so d ln m/d ln V is 0.83."]}, "run_times": {"this_property": ["r²SCAN relaxation in a fixed cell, 5 runs (13 atoms, 600 k-points, spin-polarised): from 18 s to 40 s (both of those: 2 steps) on 16 vCPUs, summing to 2.0 min."]}}